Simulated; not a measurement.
{"formula": "KIn2AlCl6", "space_group": "P-3m1", "property": "refractive index and optical absorption", "method": {"name": "r²SCAN+rVV10 by independent particles, moved to HSE06's gap, without excitons, local fields, phonons or spin–orbit coupling", "program": "dft", "known_error": "In our tests on 54 crystals with direct gaps over 1.2 eV, it missed the refractive index measured below the gap by 3% on average, while Abbe numbers were about a quarter too high, and absorption near the edge was often only half the measured."}, "notes": ["The onsets rest on HSE06's gap, which is too narrow in such halides, and leave out excitons, which lower a real edge and so take back part of that error. In our tests on five, that gap lay from 1.5 eV under the measured edge of absorption to 0.3 above it.", "The remaining notes are on the crystal's structure and ground state.", "The gap of a halide in r²SCAN+rVV10 is typically 25 to 35% too narrow, by our tests."], "values": {"refractive_index_at_long_wavelengths": 1.81, "electronic_permittivity": 3.28, "refractive_index_at_589_nm": 1.87, "refractive_index_at_589_nm_by_polarisation": {"across c": 1.88, "along c": 1.84}, "birefringence_at_long_wavelengths": 0.035, "birefringence_at_589_nm": 0.044, "abbe_number": 21, "onset_of_direct_absorption_at_1_per_μm_eV": 4.52, "onset_above_band_gap_eV": 0.0, "onset_of_direct_absorption_at_10_per_μm_eV": 4.54, "direct_absorption_at_589_nm_per_μm": 0, "efficiency_of_an_ideal_solar_cell_0.5_μm_thick_by_direct_absorption_percent": 0.0}, "structure": {"cell": {"a": 6.919, "c": 7.556}, "sites": [["K", "1a", 0, 0, 0], ["In", "2d", "1/3", "2/3", 0.3858], ["Al", "1b", 0, 0, 0.5], ["Cl", "6i", 0.1596, 0.8404, 0.6774]], "relaxed_in": "r²SCAN+rVV10", "starting_structure": "a calculated one from the Alexandria database"}, "ground_state": {"method": "r²SCAN+rVV10", "program": "dft", "energy_above_hull_meV_per_atom": 66, "magnetic_order": "none"}, "notes_on_the_results": {"notes": ["Every transition is moved up by 0.50 eV, which makes the least direct gap 4.52 eV, as in HSE06. That is also its band gap.", "The transition across r²SCAN+rVV10's least direct gap, at M, is allowed: its Kane energy 2|p|²/m is 3.40 eV, as a mean over polarisations (5.0 across c and 0.20 along c).", "The polarisations' onsets lie close together: their spread, from where one reaches 1 per μm to where all do, is 0.01 eV.", "Up to 12 eV, the mean ε₂, smoothed by 0.1 eV, has peaks of 4.7 at 5.8 eV, 3.2 at 6.9 eV, 3.6 at 9.9 eV and 2.9 at 11.4 eV."]}, "run_times": {"this_property": ["HSE06 single point with band energies (10 atoms, 18 k-points, bands at 3 k-points): 7 s on 16 vCPUs (AMD EPYC).", "r²SCAN+rVV10 single point with independent-particle optics (10 atoms, 4×4×4 k-mesh, 95 bands, k·p interpolation between the k-points): 77 s on 4 vCPUs (Intel Xeon).", "r²SCAN+rVV10 single point with independent-particle optics (10 atoms, 4×4×4 k-mesh, 1 k-point for the optics, 27 empty bands): 39 s on 4 vCPUs (Intel Xeon).", "Together these used 9.6 vCPU-minutes."]}}